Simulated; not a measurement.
{"formula": "CdZnSn2Sb4", "space_group": "I-4", "property": "second-order optical susceptibility", "method": {"name": "r²SCAN perturbation theory to third order, for the electrons at low frequency with the ions held, on the structure from r²SCAN+rVV10", "program": "The DFT code, with our own scripts for the figures over directions", "known_error": "The error of these figures isn't known, since our tests against measurement counted no such run."}, "notes": ["The response has local fields but no excitons, and keeps r²SCAN's own gap, which is about 0.1 eV on its k-mesh, though a mesh can miss the band edges.", "A direction in square brackets is a lattice vector's."], "caution": "Some of these results are doubtful; see the notes after them.", "values": {"powder_d_pm_per_V": null, "largest_d_with_pump_and_harmonic_polarised_alike_pm_per_V": null}, "structure": {"cell": {"a": 6.395, "c": 12.79}, "sites": [["Cd", "2a", 0, 0, 0], ["Zn", "2c", 0, 0.5, 0.25], ["Sn", "2b", 0, 0, 0.5], ["Sn", "2d", 0, 0.5, 0.75], ["Sb", "8g", 0.2356, 0.2612, 0.1295]], "relaxed_in": "r²SCAN+rVV10", "starting_structure": "a calculated one from the Open Quantum Materials Database"}, "ground_state": {"method": "r²SCAN+rVV10", "program": "dft", "energy_above_hull_meV_per_atom": 4, "magnetic_order": "none"}, "notes_on_the_results": {"notes": ["This run failed a check, so its figures are only in these notes, as calculated, and aren't given as values. In r²SCAN+rVV10 the gap is only 0.06 eV, under our limit of 0.3 eV, below which a response of third order may be far off. In r²SCAN+rVV10 the least direct gap is only 0.06 eV, under our limit of 0.7 eV, below which a response of third order depends strongly on the gap, and may not be converged.", "d = χ⁽²⁾/2 in pm/V, with x, y and z along a, b and c: d₁₄ = +2120, d₃₁ = +131, and symmetry gives the rest.", "Kurtz and Perry's root mean square over orientations, as for a powder, is 1795 pm/V. With the pump and its harmonic polarised alike, d reaches 2453 pm/V, along [221].", "The electrons' refractive index at low frequency is 4.419 for light polarised across c and 4.401 along it. Miller's ratio, the powder's d over the cube of the mean susceptibility of 18.5, is 0.285 pm/V. The run bounds its own numerical error at 1.18 pm/V in an entry of d.", "Spin–orbit coupling, which this response leaves out, closes the crystal's calculated gap, and if it closes the real one these values don't hold.", "The remaining notes are on the crystal's structure and ground state.", "In r²SCAN+rVV10, a gap as narrow as this crystal's is often half the real one, or less."]}, "run_times": {"this_property": ["r²SCAN DFPT Raman tensors and χ⁽²⁾ with their ground state (8 atoms, 4×4×4 k-mesh, 8×8×8 k-mesh for the density and further k-points of its own for the field's response): 84 min on 16 vCPUs (AMD EPYC)."]}}